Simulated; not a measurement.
{"material": "amorphous SiO₂/largely crystalline HfO₂ with an oxide layer of 75% Zr and 25% Gd", "family": "dipole layers between amorphous silica and largely crystalline hafnia", "design": {"dopant": "Gd", "codopant": "Zr", "share": 75}, "added_cations_1e14_per_cm2": {"Gd": 1.81, "Zr": 5.44}, "method": "Learned potentials made this structure. NEP89 quenched the two films, and PET-MAD relaxed them, and then, with every mass set to 25 u, melted the middle of the stack at 5000 K, held it at 3200 K for 4.5 ps, cooled it to 1400 K in 9 ps and then to 100 K, and relaxed it. r²SCAN in VASP at 420 eV (PAW, Γ point, dipole correction) then relaxed it for up to 12 steps, towards 0.12 eV/Å. Atoms tagged 0 stayed where the potentials put them, and those tagged 2 moved as one body. A threshold shift is the vacuum step of a blank, which is the same stack with a layer of HfO₂, less this stack's. The learned potential is poor for open 4f shells, so it melted Y in place of Gd, and only the DFT relaxation tells the two apart. There Gd is trivalent, with its 4f electrons held in the core, so their levels are left out of the gap. Our DFT code has no PAW file of Eu, Gd or Yb with 4f in the core, so VASP calculated these cells. The undoped ones are our DFT code's.", "check_against_measurements": "This method missed its check: for six elements, differences between mean shifts were 0.32 V off, where 0.25 was allowed and predicting no change gives 0.44. That supports a large change's direction, and not its size. The other quantities are unchecked. Measured with Gd alone, in other stacks: about −0.35 V from a cap of unknown dose, though +0.11 V without the gate's silicon overlayer (Caraveo-Frescas et al., Applied Physics Letters, 2012). No measured shift was compared for Zr.", "limits": "There is no silicon channel, gate metal or fixed charge, and the layer was put at the interface by hand. The potentials have no explicit long-range electrostatics. PET-MAD's energies favour large dipoles more than r²SCAN's do, so it probably exaggerates differences between layers. The slab's free faces can set its gap. The melt's height is fixed by an assumed volume for each oxide, which the added thickness mostly repeats.", "note": "This is one small glass. Its step scatters from glass to glass by 0.6 to 1.2 V, depending on the layer, so only the mean of many is a prediction. A state's shares are of its weight inside VASP's PAW spheres, and another division would give other shares.", "zero_of_the_shifts": "The blank only adds HfO₂ to HfO₂, which should shift nothing, yet its vacuum step lies 0.26 ± 0.05 V from that of the stack with no layer, for an unknown cause. So the zero of these shifts is unsure by about that much, and those from the blank were mostly more negative than the measured ones. This layer's mean shift is negative from the blank and positive from the stack with no layer, so the calculation doesn't show which way it moves a threshold.", "threshold_shift_of_all_cells_V": {"mean": -0.094, "standard_error": 0.072, "cells": 128, "mean_from_the_stack_with_no_layer": 0.171}, "r2SCAN": {"vacuum_step_hafnia_less_silica_eV": -1.536, "slab_gap_eV": 4.35, "highest_filled_state_shares": {"O": 0.9, "Si": 0.0, "Hf": 0.09, "Zr": 0.0, "Gd": 0.01}, "lowest_empty_state_shares": {"O": 0.13, "Si": 0.0, "Hf": 0.49, "Zr": 0.36, "Gd": 0.02}, "threshold_shift_V": 0.52, "largest_force_left_eV_per_angstrom": 0.087, "dopants": {"Gd": {"effective_coordination_number": 5.95, "oxygen_bond_angstrom": 2.305, "share_of_its_oxygens_on_Si": 0.0, "share_of_its_oxygens_on_Hf": 0.73}, "Zr": {"effective_coordination_number": 5.24, "oxygen_bond_angstrom": 2.085, "share_of_its_oxygens_on_Si": 0.3, "share_of_its_oxygens_on_Hf": 0.63}}, "Si_O_Si_bridges": 43, "oxygens_on_one_Si": 10, "O_O_bonds": 0}, "structure_from_the_learned_potentials": {"cell_angstrom": [10.5, 10.5, 29.0], "elements": "O Si O O O Si Si Si Si O O Si O O O O Si O O O O O O Si O Si O O O O O Si O O O O Si O O Si O O Si O Si Si O O O Si Si Si Si O Si Si O Si O O O Si Si O O O O O O O O O O Hf O O O Hf Hf Hf O O O Hf O O O O Hf Hf Hf Hf O Hf Hf O O O O O Hf Hf O O O Hf Hf Hf O O O O O O O Hf O O O O O O O Hf O O Hf Hf Hf O O Hf O O O O Hf O O O O O O Hf O O Zr O O O O Zr O Zr Gd O Zr Gd O O O O O O O Zr Zr", "tags": "10011101111111000001100011010111011110101011100001010001110100000111000122221112212121111111212211222121222122221112111221121212211122112211221211111111111111111111111", "positions_angstrom": [[4.482, 9.56, 11.759], [4.524, 10.298, 5.704], [1.972, 4.996, 6.25], [3.174, 10.437, 9.667], [4.344, 3.276, 13.227], [3.644, 3.084, 11.764], [3.104, 3.962, 6.82], [1.432, 6.926, 13.967], [5.865, 9.145, 10.984], [0.733, 8.206, 10.383], [9.251, 6.535, 9.947], [0.532, 8.89, 11.852], [1.012, 2.638, 13.696], [9.745, 4.142, 10.813], [4.598, 0.019, 7.342], [3.506, 0.895, 5.041], [0.924, 6.164, 6.716], [7.426, 4.479, 6.097], [9.435, 8.549, 8.414], [0.814, 5.394, 13.927], [6.998, 10.195, 11.393], [1.912, 10.171, 6.646], [0.801, 6.593, 8.285], [9.848, 1.529, 6.048], [2.808, 7.115, 13.085], [5.265, 2.734, 14.458], [3.828, 8.836, 5.48], [9.192, 3.696, 13.626], [4.62, 3.964, 6.153], [3.984, 5.671, 14.703], [4.965, 5.987, 9.791], [10.338, 7.48, 9.244], [3.237, 8.404, 7.999], [8.597, 1.582, 12.137], [4.491, 1.382, 15.034], [5.466, 3.74, 15.77], [3.201, 10.444, 11.283], [7.57, 10.186, 7.298], [6.728, 2.497, 13.813], [2.565, 8.672, 6.524], [8.878, 1.498, 14.874], [9.697, 3.078, 6.455], [8.326, 2.318, 13.587], [6.47, 7.673, 11.226], [6.005, 6.14, 11.034], [2.15, 1.126, 5.924], [9.974, 0.565, 7.362], [9.91, 5.659, 6.332], [6.497, 2.114, 6.685], [4.7, 4.509, 9.191], [7.138, 0.727, 6.114], [8.517, 0.222, 11.245], [8.919, 4.444, 6.803], [8.658, 4.427, 8.422], [4.135, 9.626, 8.627], [8.705, 5.01, 9.95], [5.471, 9.191, 9.406], [4.322, 6.632, 13.468], [6.092, 4.233, 8.3], [1.851, 9.891, 12.032], [2.488, 2.455, 6.82], [8.942, 10.105, 8.18], [6.124, 3.7, 6.756], [1.508, 7.546, 6.042], [8.492, 1.073, 5.269], [5.108, 5.767, 12.328], [8.771, 0.34, 9.637], [7.266, 5.152, 10.741], [3.309, 4.565, 8.286], [6.03, 0.002, 5.168], [0.724, 1.404, 5.191], [4.545, 3.433, 10.432], [3.622, 2.724, 22.141], [5.372, 3.84, 22.422], [0.125, 5.25, 21.94], [5.365, 5.211, 23.891], [2.663, 9.882, 16.077], [6.922, 10.398, 19.764], [7.27, 5.495, 19.788], [7.124, 1.257, 23.532], [7.122, 0.0, 21.95], [8.885, 6.72, 20.176], [1.871, 10.461, 23.904], [7.22, 5.005, 16.421], [7.119, 7.974, 22.133], [6.081, 0.613, 17.876], [1.9, 9.283, 20.316], [3.64, 9.204, 18.243], [3.819, 5.256, 19.816], [3.546, 0.086, 19.862], [0.071, 5.475, 19.786], [9.229, 10.08, 15.243], [3.61, 5.251, 21.941], [4.471, 0.088, 16.64], [8.875, 3.839, 22.425], [8.868, 5.214, 23.892], [7.641, 6.208, 14.967], [5.387, 4.016, 20.343], [8.877, 10.461, 23.902], [5.372, 10.462, 23.905], [5.369, 9.092, 22.432], [5.523, 2.453, 18.792], [3.619, 10.5, 21.948], [1.017, 1.902, 16.203], [0.124, 2.724, 22.143], [3.615, 6.502, 23.526], [1.872, 3.841, 22.429], [8.885, 2.982, 18.455], [0.124, 0.002, 21.944], [0.118, 7.976, 22.136], [5.376, 2.404, 23.952], [1.864, 7.654, 23.956], [8.834, 3.667, 16.465], [5.476, 6.508, 19.79], [3.725, 1.387, 18.076], [3.623, 1.255, 23.532], [10.19, 1.515, 18.611], [8.864, 4.124, 20.229], [0.404, 7.752, 12.993], [1.875, 2.404, 23.959], [5.37, 7.652, 23.954], [1.927, 4.531, 20.195], [5.536, 8.892, 16.451], [7.117, 6.504, 23.521], [8.949, 9.586, 20.1], [7.115, 5.25, 21.936], [5.246, 7.887, 18.289], [8.87, 9.092, 22.428], [0.124, 1.253, 23.532], [2.279, 3.918, 11.628], [6.918, 3.961, 18.298], [0.324, 0.029, 19.796], [7.126, 2.725, 22.138], [8.865, 7.654, 23.953], [5.224, 9.234, 20.269], [8.606, 8.625, 16.522], [1.868, 9.092, 22.429], [3.617, 7.975, 22.142], [7.589, 1.774, 19.438], [5.199, 1.265, 20.307], [1.869, 5.212, 23.902], [8.873, 2.405, 23.959], [3.951, 3.925, 18.281], [0.118, 6.506, 23.526], [8.113, 6.134, 17.923], [5.281, 7.836, 13.893], [0.228, 3.522, 15.418], [7.85, 9.366, 14.096], [7.084, 8.601, 18.709], [1.949, 4.309, 16.358], [0.088, 4.12, 18.352], [1.878, 8.274, 17.327], [3.29, 6.594, 18.115], [6.848, 8.011, 15.107], [1.803, 2.701, 18.186], [0.325, 9.411, 18.009], [3.757, 5.152, 16.533], [1.975, 0.795, 14.473], [9.664, 9.734, 11.809], [1.586, 7.347, 15.547], [0.413, 9.934, 14.427], [5.618, 6.283, 16.954], [3.299, 1.462, 11.841], [0.48, 6.963, 18.499], [1.918, 1.331, 19.95], [9.076, 8.015, 18.429], [0.443, 4.08, 12.394]]}, "structure_after_r2SCAN": {"cell_angstrom": [10.5, 10.5, 29.0], "elements": "O Si O O O Si Si Si Si O O Si O O O O Si O O O O O O Si O Si O O O O O Si O O O O Si O O Si O O Si O Si Si O O O Si Si Si Si O Si Si O Si O O O Si Si O O O O O O O O O O Hf O O O Hf Hf Hf O O O Hf O O O O Hf Hf Hf Hf O Hf Hf O O O O O Hf Hf O O O Hf Hf Hf O O O O O O O Hf O O O O O O O Hf O O Hf Hf Hf O O Hf O O O O Hf O O O O O O Hf O O Zr O O O O Zr O Zr Gd O Zr Gd O O O O O O O Zr Zr", "tags": "10011101111111000001100011010111011110101011100001010001110100000111000122221112212121111111212211222121222122221112111221121212211122112211221211111111111111111111111", "positions_angstrom": [[4.504, 9.522, 11.749], [4.524, 10.298, 5.704], [1.972, 4.996, 6.25], [3.171, 10.434, 9.66], [4.449, 3.187, 13.179], [3.71, 3.022, 11.734], [3.104, 3.962, 6.82], [1.516, 6.83, 13.894], [5.89, 9.117, 10.97], [0.784, 8.18, 10.35], [9.27, 6.524, 9.955], [0.57, 8.822, 11.833], [1.124, 2.547, 13.628], [9.776, 4.107, 10.789], [4.598, 0.019, 7.342], [3.506, 0.895, 5.041], [0.924, 6.164, 6.716], [7.426, 4.479, 6.097], [9.435, 8.549, 8.414], [0.916, 5.295, 13.868], [7.025, 10.159, 11.397], [1.912, 10.171, 6.646], [0.801, 6.593, 8.285], [9.848, 1.529, 6.048], [2.887, 7.052, 13.01], [5.395, 2.618, 14.37], [3.828, 8.836, 5.48], [9.326, 3.574, 13.621], [4.62, 3.964, 6.153], [4.064, 5.621, 14.642], [4.96, 5.958, 9.792], [10.34, 7.478, 9.239], [3.237, 8.404, 7.999], [8.725, 1.506, 12.105], [4.668, 1.248, 14.948], [5.603, 3.63, 15.672], [3.224, 10.4, 11.269], [7.57, 10.186, 7.298], [6.855, 2.409, 13.729], [2.565, 8.672, 6.524], [8.942, 1.313, 14.827], [9.697, 3.078, 6.455], [8.453, 2.203, 13.565], [6.484, 7.639, 11.182], [6.041, 6.099, 11.0], [2.15, 1.126, 5.924], [9.974, 0.565, 7.362], [9.91, 5.659, 6.332], [6.497, 2.114, 6.685], [4.702, 4.485, 9.184], [7.138, 0.727, 6.114], [8.555, 0.15, 11.233], [8.919, 4.444, 6.803], [8.658, 4.427, 8.422], [4.135, 9.626, 8.627], [8.734, 4.994, 9.947], [5.476, 9.193, 9.398], [4.398, 6.575, 13.41], [6.092, 4.233, 8.3], [1.882, 9.836, 12.017], [2.488, 2.455, 6.82], [8.942, 10.105, 8.18], [6.124, 3.7, 6.756], [1.508, 7.546, 6.042], [8.492, 1.073, 5.269], [5.18, 5.68, 12.3], [8.776, 0.322, 9.633], [7.294, 5.113, 10.72], [3.309, 4.565, 8.286], [6.03, 0.002, 5.168], [0.724, 1.404, 5.191], [4.594, 3.364, 10.392], [3.832, 2.522, 21.974], [5.582, 3.639, 22.255], [0.335, 5.049, 21.773], [5.575, 5.01, 23.724], [2.847, 9.719, 15.959], [7.122, 10.223, 19.614], [7.465, 5.303, 19.646], [7.335, 1.056, 23.365], [7.333, -0.201, 21.783], [9.081, 6.519, 20.031], [2.081, 10.26, 23.737], [7.4, 4.846, 16.296], [7.329, 7.773, 21.966], [6.264, 0.419, 17.732], [2.105, 9.082, 20.154], [3.842, 9.038, 18.114], [4.036, 5.079, 19.678], [3.758, -0.099, 19.719], [0.261, 5.29, 19.629], [9.354, 9.919, 15.19], [3.82, 5.05, 21.774], [4.651, -0.086, 16.512], [9.086, 3.638, 22.258], [9.079, 5.013, 23.725], [7.79, 6.027, 14.825], [5.597, 3.827, 20.202], [9.087, 10.26, 23.735], [5.582, 10.261, 23.738], [5.58, 8.891, 22.265], [5.731, 2.268, 18.659], [3.829, 10.298, 21.781], [1.157, 1.774, 16.12], [0.334, 2.523, 21.976], [3.826, 6.301, 23.359], [2.083, 3.64, 22.262], [9.07, 2.815, 18.312], [0.334, -0.2, 21.777], [0.328, 7.774, 21.969], [5.586, 2.203, 23.784], [2.075, 7.453, 23.788], [8.988, 3.514, 16.343], [5.691, 6.306, 19.628], [3.936, 1.209, 17.956], [3.834, 1.054, 23.365], [10.398, 1.391, 18.572], [9.071, 3.927, 20.076], [0.466, 7.64, 12.933], [2.085, 2.203, 23.792], [5.58, 7.45, 23.787], [2.122, 4.336, 20.018], [5.721, 8.73, 16.357], [7.327, 6.303, 23.354], [9.155, 9.414, 19.967], [7.325, 5.049, 21.769], [5.447, 7.731, 18.171], [9.08, 8.891, 22.261], [0.334, 1.052, 23.365], [2.358, 3.877, 11.591], [7.108, 3.792, 18.165], [0.527, -0.155, 19.659], [7.336, 2.524, 21.971], [9.076, 7.453, 23.786], [5.427, 9.042, 20.116], [8.76, 8.42, 16.412], [2.078, 8.891, 22.262], [3.828, 7.774, 21.975], [7.769, 1.588, 19.242], [5.419, 1.067, 20.164], [2.079, 5.011, 23.735], [9.084, 2.204, 23.792], [4.17, 3.748, 18.174], [0.328, 6.305, 23.358], [8.308, 5.95, 17.789], [5.378, 7.77, 13.819], [0.41, 3.433, 15.366], [7.992, 9.216, 14.029], [7.281, 8.422, 18.593], [2.174, 4.159, 16.247], [0.246, 3.998, 18.147], [2.058, 8.131, 17.234], [3.502, 6.421, 18.028], [6.993, 7.829, 14.994], [2.008, 2.558, 18.105], [0.489, 9.272, 17.865], [3.967, 4.998, 16.444], [2.105, 0.667, 14.353], [9.686, 9.632, 11.77], [1.663, 7.241, 15.471], [0.521, 9.796, 14.354], [5.833, 6.141, 16.827], [3.323, 1.41, 11.835], [0.688, 6.808, 18.406], [2.137, 1.115, 19.836], [9.262, 7.832, 18.307], [0.513, 3.994, 12.337]]}, "run_times": ["melt and quench of 2 cells with the learned potential PET-MAD, 64 runs (167 atoms): 2,199 to 8,080 s each on 4 vCPUs (AMD EPYC, Intel Xeon).", "r²SCAN relaxation in VASP, 128 runs (167 atoms): 835 to 5,429 s each on 16 vCPUs (AMD EPYC, Intel Xeon).", "HSE06 single point in VASP, 4 runs (167 atoms): 1,705 to 3,071 s each on 16 vCPUs (AMD EPYC, Intel Xeon)."]}